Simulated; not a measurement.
{"formula": "Ni3AuAs8", "space_group": "R-3", "property": "orbital make-up of the electronic states", "method": {"name": "r²SCAN, with Löwdin's projections of the states", "program": "our DFT code", "known_error": "In our tests on 61 crystals, our DFT code and VASP agreed within 0.05 eV on a centre and 1 point on a share nine times in ten, but another choice of orbitals often changes a share by 10 to 60% of itself, and typically moves a centre by 0.1 eV, or by 0.3 for an early metal's d and 0.7 for a metal's p."}, "notes": ["Our DFT code projects the states on free atoms' orbitals, made orthogonal by Löwdin's method, and our own script averages over energy, so counts and shares are approximate.", "A shell's centre is the mean energy of the middle 80% of its filled states, over all its element's atoms, and its marks are the means around their 10% and 90% points. Its count includes its share of the bonds, so a formally empty shell has one too.", "Energies are from the Fermi level, and states are counted down to −12 eV, or −17 for As 4s and As 4p. A shell may have gaps between its marks, so its centre is a mean and needn't be a level. Weight in a distant band can pull a mark far out, and the centre too.", "Densities of states are of both spins, and are converged to about 5%, except beside narrow peaks and in dips. Those at the Fermi level are averaged over about 0.1 eV, so beside a steep edge they take in its tail.", "The rest of the states lies in shells that aren't named, such as most elements' outer s, or in no orbital, as between the atoms. Most metals' empty p shells aren't projected on, so their neighbours' counts and shares take in part of that weight.", "These states are calculated without spin–orbit coupling, which would split Au 5d."], "structure": {"cell": {"a": 8.307, "c": 10.123}, "sites": [["Ni", "9d", 0.5, 0, 0.5], ["Au", "3b", 0, 0, 0.5], ["As", "6c", 0, 0, 0.1218], ["As", "18f", 0.005, 0.2663, 0.367]], "relaxed_in": "r²SCAN", "starting_structure": "a calculated one, made by putting other elements into a structure from the Materials Project or the Crystallography Open Database and relaxing it with the learned potential PET-OMat"}, "values": {"filled_shells": {"Ni 3d": {"electrons_per_atom": 8.7, "centre_eV": -2.84, "lower_mark_eV": -4.3, "upper_mark_eV": -1.9}, "Au 5d": {"electrons_per_atom": 9.3, "centre_eV": -5.89, "lower_mark_eV": -7.0, "upper_mark_eV": -4.1}, "As 4s": {"electrons_per_atom": 1.8, "centre_eV": -11.24, "lower_mark_eV": -13.7, "upper_mark_eV": -5.5}, "As 4p": {"electrons_per_atom": 3.4, "centre_eV": -3.84, "lower_mark_eV": -8.2, "upper_mark_eV": -1.1}}, "states_at_the_fermi_level_per_eV_per_atom": 0.29, "mean_states_per_eV_per_atom_in_ranges_from_the_fermi_level": {"−1.5 to 0 eV": 0.35, "−0.3 to 0 eV": 0.21, "0 to 0.3 eV": 0.44, "0 to 1.5 eV": 0.41}, "shares_at_the_fermi_level_percent": {"As 4p": 48, "Ni 3d": 34, "As 4s": 11, "Au 5d": 3, "the rest": 3}, "states_at_the_fermi_level_per_eV_per_atom_of_its_element": {"Ni 3d": 0.4, "Au 5d": 0.12, "As 4s": 0.048, "As 4p": 0.21}}, "ground_state": {"method": "r²SCAN", "program": "our DFT code", "energy_above_hull_meV_per_atom": 20, "magnetic_order": "none"}, "notes_on_the_results": {"notes": ["Within 1.5 eV of the Fermi level the density of states, per eV and atom and averaged over about 0.1 eV, is highest (0.68) at −1.25 eV. Within 1.5 eV of the Fermi level it is lowest (0.14) at −0.35 eV."]}, "run_times": {"this_property": ["Our DFT code, r²SCAN single point with density of states (12 atoms, 6×6×6 k-mesh, 11×11×11 k-mesh for the density of states): 30 s on 16 vCPUs (AMD EPYC)."]}}